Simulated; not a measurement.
{"formula": "Sr3ZnAl4", "space_group": "Pmmn", "property": "plasma frequency and Fermi velocity", "method": {"name": "r²SCAN", "program": "The DFT code and BoltzTraP2 26.3.1", "known_error": "In our tests on 28 metals, its plasma frequencies missed the measured ones by 13% in the median and were mostly too high, most of all in the magnets Fe and FeSn, at 1.7 and 2.6 times the measured."}, "notes": ["BoltzTraP2 interpolated the bands from 230 irreducible k-points. The sums over the Fermi surface are at 300 K, without spin–orbit coupling. The plasma frequency is Drude's, unscreened. All electrons are taken to have one mean free path λ, which isn't calculated. Correlations that make electrons heavier are left out."], "structure": {"origin_choice": 2, "cell": {"a": 5.919, "b": 12.302, "c": 6.164}, "sites": [["Sr", "2a", 0.25, 0.25, 0.033], ["Sr", "4e", 0.25, 0.5067, 0.6931], ["Zn", "2b", 0.25, 0.75, 0.8204], ["Al", "4e", 0.25, 0.6377, 0.1878], ["Al", "4f", 0.0057, 0.25, 0.5269]], "relaxed_in": "r²SCAN", "starting_structure": "a calculated one from the Alexandria database"}, "values": {"plasma_frequency_eV": 2.34, "rms_fermi_velocity_1e5_m_per_s": 5.14, "resistivity_times_mean_free_path_1e-16_ohm_m2": 51.1, "lowest_plasma_frequency_eV": 1.28, "highest_plasma_frequency_eV": 3.15, "resistivity_times_mean_free_path_along_best_axis_1e-16_ohm_m2": 37.3, "resistivity_times_mean_free_path_along_worst_axis_1e-16_ohm_m2": 119}, "ground_state": {"method": "r²SCAN", "program": "dft", "energy_above_hull_meV_per_atom": 14, "magnetic_order": "none"}, "notes_on_the_results": {"notes": ["The plasma frequency is 3.15 eV along a, 2.21 along c and 1.28 along b, with a root mean square of 2.34. On their own k-mesh, these sums have 0.22 states per eV and atom at the Fermi level.", "The resistivity times λ is 37.3 × 10⁻¹⁶ Ω m² along a, 42.5 along c and 119 along b, with a harmonic mean of 51.1."]}, "run_times": {"this_property": ["r²SCAN single point with band energies, 5 runs (16 atoms, 100 k-points): from 14 s (bands at 42 k-points) to 37 s (bands at 320 k-points) on 16 vCPUs (AMD EPYC), summing to 1.9 min.", "BoltzTraP2, band interpolation and Boltzmann transport, 3 runs (16 atoms, 6 bands): from 3 s (42 irreducible k-points) to 3 s (230 irreducible k-points) on 4 vCPUs (Intel Xeon), summing to 9 s.", "Together these used 32 vCPU-minutes."]}}